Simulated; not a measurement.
{"formula": "Lu2ZnO4", "space_group": "C2/m", "property": "electric field gradients and quadrupole couplings", "method": {"name": "r²SCAN", "program": "dft", "known_error": "In our tests on 74 crystals, 83 quadrupole couplings of various elements lay typically 10% from the measured ones, and within 25% four times in five, though small ones can be far off."}, "notes": ["The gradients are for atoms at rest. Vzz is the tensor's principal value of largest size. A coupling is the size of eQVzz/h, for the isotope's tabulated quadrupole moment Q (Stone, IAEA, INDC(NDS)-0833, 2021). A site's number counts its element's sites in the structure's order.", "Spin–orbit coupling is left out, which can move the gradients at and beside Lu. In our tests it moved some heavy elements' by next to nothing, and Bi's in Bi₂Se₃ by over half.", "The remaining notes are on the crystal's structure and ground state.", "The gap in r²SCAN is typically 20 to 30% too narrow, by our tests."], "caution": "Some of these results are doubtful; see the notes after them.", "values": {"sites": {"Lu1": {"Vzz_1e21_V_per_m2": 9.88, "asymmetry": 0.97, "isotope": "175Lu", "quadrupole_coupling_size_MHz": 834, "highest_NQR_line_MHz": 161}, "Lu2": {"Vzz_1e21_V_per_m2": 20.5, "asymmetry": 0.3, "isotope": "175Lu", "quadrupole_coupling_size_MHz": 1729, "highest_NQR_line_MHz": 367}, "Zn": {"Vzz_1e21_V_per_m2": -15.0, "asymmetry": 0.08, "Vzz_axis": "towards a neighbouring O", "isotope": "67Zn", "quadrupole_coupling_size_MHz": 44.2, "highest_NQR_line_MHz": 13.2}, "O1": {"Vzz_1e21_V_per_m2": -1.19, "asymmetry": 0.75, "isotope": "17O", "quadrupole_coupling_size_MHz": 0.736, "highest_NQR_line_MHz": 0.203}, "O2": {"Vzz_1e21_V_per_m2": -2.78, "asymmetry": 0.44, "isotope": "17O", "quadrupole_coupling_size_MHz": 1.72, "highest_NQR_line_MHz": 0.498}, "O3": {"Vzz_1e21_V_per_m2": 5.28, "asymmetry": 0.4, "isotope": "17O", "quadrupole_coupling_size_MHz": 3.27, "highest_NQR_line_MHz": 0.953}, "O4": {"Vzz_1e21_V_per_m2": 4.96, "asymmetry": 0.28, "isotope": "17O", "quadrupole_coupling_size_MHz": 3.07, "highest_NQR_line_MHz": 0.908}}}, "structure": {"cell": {"a": 13.191, "b": 3.449, "c": 9.628, "beta": 121.97}, "sites": [["Lu", "4i", 0.1124, 0, 0.4523], ["Lu", "4i", 0.3426, 0, 0.1866], ["Zn", "4i", 0.3508, 0, 0.7909], ["O", "4i", 0.0823, 0, 0.654], ["O", "4i", 0.2536, 0, 0.3692], ["O", "4i", 0.3001, 0, 0.9357], ["O", "4i", 0.4573, 0, 0.721]], "relaxed_in": "r²SCAN", "starting_structure": "a guess, made by putting other elements into a structure that a learned potential had relaxed, and scaling its cell"}, "ground_state": {"method": "r²SCAN", "program": "dft", "energy_above_hull_meV_per_atom": 79, "magnetic_order": "none"}, "notes_on_the_results": {"notes": ["Where the asymmetry is near 1, Vzz's sign and axis say little.", "The remaining notes are on the crystal's structure and ground state.", "The crystal's relaxation moved far from the starting structure."]}, "run_times": {"this_property": ["r²SCAN single point with electric field gradients (14 atoms, 216 k-points): 28 s on 4 vCPUs (AMD EPYC)."]}}